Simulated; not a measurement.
{"formula": "MnCo2Ga4", "space_group": "P4/mmm", "property": "magnetic moments under pressure", "method": {"name": "r²SCAN, from cells of slightly less and more volume with the shape and atoms relaxed, at 0 K", "program": "dft", "known_error": "In our tests of r²SCAN on three strongly magnetic metals, the net moment's fall with pressure was within 12% of the measured one in two of them, but three times too small in YFe₂, and in 29 crystals whose d ln m/d ln V was 1 or more, another meta-GGA found no magnetic order in half, and typically differed by a factor of two in the rest."}, "notes": ["The remaining notes are on the crystal's structure and ground state.", "r²SCAN puts the magnetic metals Cr, Fe and Co too low in energy beside many of their compounds, so one that has been made can seem unstable, most of all where that element is among its competing phases.", "r²SCAN can give a metal moments that are too large, or that the real one lacks, and can choose the wrong order."], "caution": "The crystal's structure or ground state is in some doubt; see the notes after the results.", "structure": {"cell": {"a": 4.041, "c": 5.855}, "sites": [["Mn", "1a", 0, 0, 0], ["Co", "1b", 0, 0, 0.5], ["Co", "1c", 0.5, 0.5, 0], ["Ga", "4i", 0, 0.5, 0.2703]], "relaxed_in": "r²SCAN", "starting_structure": "a calculated one from the Alexandria database"}, "values": {"log_moment_slope_with_log_volume": 2.25, "hydrostatic_bulk_modulus_GPa": 108}, "ground_state": {"method": "r²SCAN", "program": "dft", "energy_above_hull_meV_per_atom": 31, "magnetic_order": "antiferromagnetic", "kind_of_order_is_decided_in_this_method": false}, "notes_on_the_results": {"notes": ["With 2% less and more volume (steps of 0.02 in ln V), and the shape and atoms relaxed, in the same magnetic order, the pressure changes by +2.30 and −2.02 GPa, which is a bulk modulus of 108 GPa. Each 1% of volume changes a by 0.32% and c by 0.35%.", "The integral of the spin density's size, which is 0.92 μB per atom, changes by −4.54% when squeezed and by +4.47% when stretched, so d ln m/d ln V is 2.25.", "The remaining notes are on the crystal's structure and ground state.", "The magnetic order is undecided, since the lowest states are too close to rank with confidence.", "In its magnetic order, a distortion strains the crystal by up to 1.6%, which is averaged out in the structure that is given."]}, "run_times": {"this_property": ["r²SCAN relaxation in a fixed cell, 8 runs (14 atoms, 432 k-points, spin-polarised): from 18 s (1 step) to 39 s (3 steps) on 16 vCPUs (AMD EPYC), summing to 3.8 min."]}}